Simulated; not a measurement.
{"formula": "CeY3S6", "space_group": "P2_1/m", "property": "surface energy and band edges", "of": {"face": "(0 0 1)", "termination": "S, with YS at 0.33 Å beneath it as cut"}, "method": {"name": "r²SCAN on a slab", "program": "dft", "known_error": "Magnets with a gap are untested, and on ten faces of other crystals ionisation energies were on average 0.8 eV too low in r²SCAN and 0.4 eV off in HSE06, and up to 1.7 and 1.1 too low."}, "notes": ["The slab was started in the crystal's magnetic order, and no other was tried at the face.", "Its f electrons can settle in other orbitals than the crystal's, which isn't checked directly. In our tests that moved a metal's surface energy by about 0.1 J/m², and made an oxide's far too high.", "The band edges are the crystal's own, and leave out the face's states in the gap.", "The moments are sizes, for each element's outermost atoms, however deep those lie. Each is within a sphere whose radius is about 0.4 of its atom's shortest bond, so a change in that bond at the face changes the value by that alone.", "The cut breaks 13.5 Y–S (2.77 to 2.80 Å) bonds per nm², for the two new faces together.", "The slab's atoms weren't shaken in DFT, so any distortion that orders the orbitals at the face may have been missed. In our tests with a U on six faces whose ions have a choice of orbitals, shaking lowered two surface energies, by 12 and 23%.", "The slab is bare and stoichiometric. A learned potential (PET-OMat) chose its cut and starting positions, from which r²SCAN relaxed it, with its middle held. A reconstruction may have been missed.", "The remaining notes are on the crystal's structure and ground state.", "r²SCAN leaves the 4f electron of trivalent Ce at the Fermi level, which can make an insulator a metal. A partly filled 4f shell has several states in r²SCAN, and a calculation can end in one that is up to 0.1 eV per atom above the lowest.", "Beside the open 4f shell of trivalent Ce, Eu or Yb, the gap in r²SCAN usually opens at the 4f levels, and was 4 to 8 times too narrow in our tests on five oxides.", "r²SCAN can choose the wrong magnetic order, or give one to a crystal that really has none."], "caution": "Some of these results are doubtful; see the notes after them.", "structure": {"cell": {"a": 11.098, "b": 4.008, "c": 11.361, "beta": 108.73}, "sites": [["Ce", "2e", 0.0487, 0.25, 0.1936], ["Y", "2e", 0.1611, 0.25, 0.5865], ["Y", "2e", 0.4408, 0.25, 0.3328], ["Y", "2e", 0.6797, 0.25, 0.0017], ["S", "2e", 0.1177, 0.25, 0.9627], ["S", "2e", 0.395, 0.25, 0.5589], ["S", "2e", 0.4775, 0.25, 0.1114], ["S", "2e", 0.7347, 0.25, 0.7721], ["S", "2e", 0.8046, 0.25, 0.2511], ["S", "2e", 0.9178, 0.25, 0.5935]], "relaxed_in": "r²SCAN", "starting_structure": "a calculated one from the Materials Project", "slab": {"atoms": 80, "thickness_A": 21.5, "surface_cell": {"a": 8.02, "b": 11.1, "gamma": 90.0}}}, "values": {"surface_energy_J_per_m2": 0.97, "ionisation_energy_eV": 4.3, "electron_affinity_eV": 3.74, "gap_at_face_eV": 0.43, "filled_surface_states_above_valence_top_eV": 0.13, "tensile_surface_stress_averaged_over_directions_N_per_m": 0.6, "outer_atoms_move_out_from_slab_middle_A": {"S": 0.12}, "moment_within_spheres_of_topmost_atoms_μB": {"Ce": 0.99}, "their_moment_within_spheres_in_the_crystal_μB": {"Ce": 0.99}}, "ground_state": {"method": "r²SCAN", "program": "dft", "energy_above_hull_meV_per_atom": 0, "magnetic_order": "antiferromagnetic", "kind_of_order_is_decided_in_this_method": false}, "notes_on_the_results": {"notes": ["A calculation of the band edges in HSE06 failed.", "The surface stress isn't converged with thickness: a thinner slab gives 0.2 N/m.", "The remaining notes are on the crystal's structure and ground state.", "The magnetic order is undecided, since the lowest states are too close to rank with confidence.", "The gap depends on the order: in r²SCAN and on the same k-points, another state, with a net moment of 1.0 μB per formula unit, has a gap that is 0.09 eV narrower."]}, "run_times": {"this_property": ["The learned potential PET-OMat, first guess at the structure, which DFT may not use (40 atoms): 7 s on 4 vCPUs (AMD EPYC).", "The learned potential PET-OMat, screening and relaxations of candidate slabs, 4 runs: from 2.4 min (at most 96 atoms, 1 face) to 8.3 min (at most 200 atoms, 6 faces) on 16 vCPUs, summing to 16 min.", "r²SCAN relaxation in a fixed cell, 5 runs (spin-polarised, cell with vacuum): from 52 s (40 atoms, 6 k-points, 4 steps) to 5.9 min (80 atoms, 6 k-points, 6 steps) on 16 vCPUs (AMD EPYC), summing to 17 min.", "r²SCAN relaxation in a fixed cell, 2 runs (200 atoms, spin-polarised, cell with vacuum): 11 min (3 k-points, 7 steps) and 28 min (10 k-points, 4 steps) on 32 vCPUs.", "r²SCAN single point, 14 runs (spin-polarised): from 40 s (40 atoms, 4 k-points, cell with vacuum) to 8.4 min (80 atoms, 12 k-points, cell with vacuum) on 16 vCPUs (AMD EPYC), summing to 49 min.", "r²SCAN single point, 2 runs (spin-polarised, cell with vacuum): 10 min (80 atoms, 35 k-points) and 28 min (200 atoms, 14 k-points) on 32 vCPUs.", "r²SCAN single point with band energies (200 atoms, 14 k-points, bands at 11 k-points, spin-polarised, cell with vacuum): 41 min on 32 vCPUs (Intel Xeon).", "r²SCAN single point with band energies, 4 runs (spin-polarised): from 33 s (40 atoms, 12 k-points, bands at 1 k-point) to 6.2 min (80 atoms, 12 k-points, bands at 17 k-points, cell with vacuum) on 16 vCPUs (AMD EPYC), summing to 13 min.", "HSE06 single point with band energies (40 atoms, 9 k-points, bands at 1 k-point, spin-polarised): 41 min on 32 vCPUs (AMD EPYC).", "HSE06 single point, with its SCF unconverged, 2 runs (120 atoms, 3 k-points, spin-polarised, cell with vacuum): 63 to 84 min each on 32 vCPUs.", "HSE06 single point, with its SCF unconverged, 4 runs (40 atoms, 4 k-points, spin-polarised, cell with vacuum): 6.8 to 17 min each on 16 vCPUs (AMD EPYC), summing to 43 min.", "Together these used 200 vCPU-hours.", "These runs were for 4 cuts of its faces together."]}}